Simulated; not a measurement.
{"formula": "Pd2SnSb", "space_group": "Pmma", "property": "Mössbauer parameters", "of": {"nucleus": "119Sn"}, "method": {"name": "r²SCAN", "program": "dft", "known_error": "In our tests its isomer shifts missed 27 measured ones by 0.12 mm/s on average, and its splittings were typically a quarter off, and too large for tin(II)."}, "notes": ["The parameters are for atoms at rest. Velocities are for the γ ray of 23.87 keV. The splitting has the sign of eQVzz, for the excited level's tabulated quadrupole moment Q of −132 mb (Stone, IAEA, INDC(NDS)-0833, 2021).", "The isomer shift is against CaSnO₃ or SnO₂, from the density at the nucleus by a straight line that is fitted to the measured shifts of 27 sites. How well it ranks similar crystals hasn't been tested.", "Spin–orbit coupling is left out, which can move the gradients at and beside Sn and Sb. In our tests it moved some heavy elements' by next to nothing, and Bi's in Bi₂Se₃ by over half."], "structure": {"cell": {"a": 5.692, "b": 4.076, "c": 7.005}, "sites": [["Pd", "2a", 0, 0, 0], ["Pd", "2d", 0, 0.5, 0.5], ["Sn", "2e", 0.25, 0, 0.3365], ["Sb", "2f", 0.25, 0.5, 0.8325]], "relaxed_in": "r²SCAN", "starting_structure": "a calculated one from the Open Quantum Materials Database"}, "values": {"sites": {"Sn": {"isomer_shift_mm_per_s": 2.02, "quadrupole_splitting_mm_per_s": -0.39, "Vzz_1e21_V_per_m2": 4.73, "asymmetry": 0.06, "Vzz_axis": "along a"}}}, "ground_state": {"method": "r²SCAN", "program": "dft", "energy_above_hull_meV_per_atom": 0, "magnetic_order": "none"}, "notes_on_the_results": {"notes": ["By Löwdin's projections, Sn's valence shell holds 1.52 s and 2.56 p electrons, of which the p orbital along the axis of Vzz holds 0.84 electrons, and the two across it 0.86 each on average. These counts move charge from anions to cations, so they compare only between sites with like neighbours, and to about 0.03 electron. In our tests an imbalance of under 0.2 electron followed the gradient poorly. In a few test crystals an s electron was worth about +3.6 mm/s of shift, and a p electron −0.4.", "The remaining notes are on the crystal's structure and ground state.", "The crystal's relaxation began in space group Pmc2_1 with 8 atoms in the primitive cell, and ended within 0.03 Å of the higher symmetry of space group Pmma."]}, "run_times": {"this_property": ["r²SCAN single point with electric field gradients, 2 runs (8 atoms): 29 s (1,176 k-points) and 56 s (2,448 k-points) on 16 vCPUs (Intel Xeon).", "r²SCAN single point (8 atoms, 540 k-points): 80 s on 4 vCPUs (Intel Xeon).", "Together these used 28 vCPU-minutes."]}}